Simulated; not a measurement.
{"series": "Responses to fields and strains: ZrO2 with 4 Ga on cation sites and 2 anion vacancies, in a cell of 32 formula units, as a (001) film", "what_changes": "the strain", "about": "These values are gathered from the members' own records, and the series may have further members that aren't given here. A pair of members is compared in the methods that have both. The methods disagree on it if two put it in opposite orders, each by more than any stated margin, and it's otherwise too close to tell if one is within that margin. Signs are counted likewise. A percentage is null where the mean size is within the margin. Agreement between methods doesn't show that they're right.", "quantities": [{"quantity": "the monoclinic phase's static permittivity normal to the film, with its long axis (when stress-free) along the film's normal and its twofold axis in the film's plane", "methods_and_checks": ["DFT, for one domain at 0 K, from structures that the learned potential PET-MAD proposed. Each functional has its own relaxations. Against measurements, the static permittivity of stress-free cells in r²SCAN+rVV10 had errors of −31 to +145% (8 values) in HfO2 and its alloys and −11 to +27% (6 values) in ZrO2 and its alloys."], "members": [{"member": "-2%", "r²SCAN+rVV10": 17.0, "r²SCAN": 17.0, "PBEsol": 17.4, "LDA": 16.7}, {"member": "0%", "r²SCAN+rVV10": 16.8, "r²SCAN": 17.1, "PBEsol": 17.4, "LDA": 16.5}], "agreement": {"margin": 0.2, "all methods": {"on_each_member's_sign": {"agree": 2, "disagree": 0}, "on_each_pair's_order": {"agree": 0, "disagree": 0, "too_close_to_tell": 1}}, "r²SCAN against r²SCAN+rVV10": {"on_each_member's_sign": {"agree": 2, "disagree": 0}, "on_each_pair's_order": {"agree": 0, "disagree": 0, "too_close_to_tell": 1}, "mean_difference": 0.15, "mean_absolute_difference_as_percent_of_the_mean_size": 0.9, "mean_absolute_difference_in_changes_between_members_as_percent_of_their_mean_size": null}, "PBEsol against r²SCAN+rVV10": {"on_each_member's_sign": {"agree": 2, "disagree": 0}, "on_each_pair's_order": {"agree": 0, "disagree": 0, "too_close_to_tell": 1}, "mean_difference": 0.5, "mean_absolute_difference_as_percent_of_the_mean_size": 3.0, "mean_absolute_difference_in_changes_between_members_as_percent_of_their_mean_size": null}, "LDA against r²SCAN+rVV10": {"on_each_member's_sign": {"agree": 2, "disagree": 0}, "on_each_pair's_order": {"agree": 0, "disagree": 0, "too_close_to_tell": 1}, "mean_difference": -0.3, "mean_absolute_difference_as_percent_of_the_mean_size": 1.8, "mean_absolute_difference_in_changes_between_members_as_percent_of_their_mean_size": null}}}]}